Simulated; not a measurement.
{"formula": "Pt12AgGa3", "space_group": "P4/mmm", "property": "relaxed structure and formation energy", "method": {"name": "r²SCAN", "program": "our DFT code", "known_error": "On alloys and other crystals with few anions or none in our tests, it missed measured formation enthalpies by 0.05 eV per atom and volumes by 1.5% on average. Its competing phases and elements may have used any of our builds. Put on one zero, their energies agreed within 0.13 meV per atom in nine of ten, but about one magnetic run in fifty ended in another state."}, "notes": ["A learned potential took the relaxation's first steps, and DFT finished it. No distortion of lower symmetry was looked for, except any that an order of spins or orbitals brings, so the crystal may be unstable against one.", "The values with spin–orbit coupling rest on a further run, with no atom moved. All the others leave it out. In our tests on six compounds, our DFT code and VASP differed by 0.01 eV per atom on average in the coupling's effect on the formation energy.", "The hull is built from a list of measured and predicted phases of these elements, in the same method. Most of those were relaxed by a learned potential and then loosely by DFT, which in a few left the potential's cell as it was.", "In our tests the cohesive energies of 22 transition metals missed by 0.4 eV per atom on average, and a compound carries its elements' errors in proportion.", "The states at the Fermi level are averaged over about 0.1 eV.", "A label such as Pt1 counts that element's sites, in the structure's order.", "The formation energy is relative to fcc Pt, fcc Ag and α-Ga.", "Our list of phases has no other structure of this formula, so none was compared."], "structure": {"cell": {"a": 3.928, "c": 15.678}, "sites": [["Pt", "1a", 0, 0, 0], ["Pt", "1b", 0, 0, 0.5], ["Pt", "2g", 0, 0, 0.2533], ["Pt", "4i", 0, 0.5, 0.1304], ["Pt", "4i", 0, 0.5, 0.3759], ["Ag", "1c", 0.5, 0.5, 0], ["Ga", "1d", 0.5, 0.5, 0.5], ["Ga", "2h", 0.5, 0.5, 0.2505]], "relaxed_in": "r²SCAN", "before_relaxation": {"source": "a calculated one from the Alexandria database", "space_group": "P4/mmm", "cell": {"a": 3.969, "c": 15.772}, "sites": [["Pt", "1a", 0, 0, 0], ["Pt", "1b", 0, 0, 0.5], ["Pt", "2g", 0, 0, 0.2534], ["Pt", "4i", 0, 0.5, 0.1302], ["Pt", "4i", 0, 0.5, 0.3759], ["Ag", "1c", 0.5, 0.5, 0], ["Ga", "1d", 0.5, 0.5, 0.5], ["Ga", "2h", 0.5, 0.5, 0.2502]]}}, "values": {"formation_energy_eV_per_atom": -0.327, "energy_above_hull_meV_per_atom": 43, "cohesive_energy_eV_per_atom": 5.3, "band_gap_eV": 0.0, "states_at_fermi_level_per_eV_per_atom": 0.9, "unenhanced_sommerfeld_coefficient_mJ_per_K2_per_mol_of_atoms": 2.11, "density_g_per_cm3": 18.25, "volume_Å3_per_atom": 15.12, "magnetic_order": "none", "formation_energy_with_spin_orbit_eV_per_atom": -0.3, "band_gap_with_spin_orbit_eV": 0.0, "states_at_fermi_level_with_spin_orbit_per_eV_per_atom": 0.85, "dimensions_of_bonding": 3, "is_polar": false, "nearest_neighbours_Å": {"Pt–Ga": 2.72, "Pt–Pt": 2.75, "Pt–Ag": 2.78}, "neighbours": {"Pt1": "4 Ag at 2.78 Å and 8 Pt at 2.84 Å [cuboctahedron]", "Pt2, Pt3 and Pt5": "8 Pt at 2.75 to 2.78 Å and 4 Ga at 2.76 to 2.78 Å [cuboctahedron]", "Pt4": "2 Ga at 2.72 Å, 8 Pt (2 at 2.75, 4 at 2.78 and 2 at 2.84 Å) and 2 Ag at 2.84 Å [cuboctahedron]", "Ag": "12 Pt (4 at 2.78 and 8 at 2.84 Å) [cuboctahedron]", "Ga1 and Ga2": "12 Pt at 2.72 to 2.78 Å [cuboctahedron]"}, "shortest_distances_of_other_pairs_Å": {"Ga–Ga": 3.91, "Ag–Ga": 3.93, "Ag–Ag": 3.93}, "lowest_mixture_of_other_formulas": [{"formula": "Pt3Ga", "space_group": "P4/mbm", "share_of_atoms": 0.75, "formation_energy_eV_per_atom": -0.48, "structure_is_from": "the Materials Project"}, {"formula": "PtAg", "space_group": "R-3m", "share_of_atoms": 0.125, "formation_energy_eV_per_atom": -0.082, "structure_is_from": "the Materials Project"}, {"formula": "Pt", "share_of_atoms": 0.125}], "energy_above_that_mixture_meV_per_atom": 43}, "notes_on_the_results": {"notes": ["No lower state came from starting with parallel or opposed spins."]}, "run_times": {"relaxation_and_ground_state": ["The learned potential PET-MAD, first guess at the structure, which DFT may not use (16 atoms): 11 s on 4 vCPUs (AMD EPYC).", "Our DFT code, r²SCAN single point, 2 runs (16 atoms): 23 s (32 k-points, spin-polarised) and 27 s (243 k-points, light settings) on 4 vCPUs (Intel Xeon).", "Our DFT code, r²SCAN single point, 13 runs (16 atoms): from 9 s to 30 s (both of those: 243 k-points, spin-polarised, light settings) on 16 vCPUs (Intel Xeon), summing to 3.9 min.", "Our DFT code, r²SCAN relaxation (16 atoms, 196 k-points, 5 steps): 21 s on 16 vCPUs (Intel Xeon).", "Our DFT code, r²SCAN single point with band energies (16 atoms, 196 k-points, bands at 111 k-points): 16 s on 16 vCPUs (Intel Xeon).", "Our DFT code, r²SCAN single point with density of states (16 atoms, 98 k-points, 784-point k-mesh for the density of states): 21 s on 16 vCPUs (Intel Xeon).", "Our DFT code, r²SCAN+SOC single point with density of states (16 atoms, 98 k-points, 784-point k-mesh for the density of states): 45 s on 16 vCPUs (Intel Xeon).", "Together these used 94 vCPU-minutes."]}}